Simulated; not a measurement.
{"formula": "CF4", "space_group": "C2/c", "property": "band gap", "method": {"name": "HSE06, without phonons or spin–orbit coupling, but for the values that name the coupling", "program": "dft", "known_error": "In our tests on crystals of molecules or rare-gas atoms, HSE06's gap was 2 to 4.6 eV narrower than our G₀W₀'s and 3.8 narrower than one measured band gap, though 0.3 above one edge of absorption."}, "notes": ["HSE06's band edges were sought on its k-mesh, at points where the ground state's bands lie at or near their edges, and where its own levels pointed to a narrower gap. So a place that symmetry doesn't fix is usually taken from those bands, and is only rough.", "Coordinates of k are in the reciprocal axes of the conventional cell."], "structure": {"cell": {"a": 8.211, "b": 4.12, "c": 8.208, "beta": 121.02}, "sites": [["C", "4e", 0, 0.06, 0.25], ["F", "8f", 0.0376, 0.2458, 0.3971], ["F", "8f", 0.149, 0.1254, 0.7948]], "relaxed_in": "r²SCAN+rVV10", "starting_structure": "a calculated one from the Materials Project"}, "values": {"band_gap_eV": 12.15, "gap_type": "indirect", "valence_top_at": "near k = (0.46, 0.53, −0.13)", "conduction_bottom_at": "Γ", "least_direct_gap_eV": 12.22, "least_direct_gap_at": "Γ", "band_gap_with_spin_orbit_eV": 12.15}, "ground_state": {"method": "r²SCAN+rVV10", "program": "dft", "energy_above_hull_meV_per_atom": 0, "band_gap_eV": 10.5, "magnetic_order": "none"}, "notes_on_the_results": {"notes": ["Spin–orbit coupling doesn't change the gap in r²SCAN on this structure, and so is taken not to change HSE06's."]}, "run_times": {"this_property": ["HSE06 single point with band energies (10 atoms, 60 k-points, bands at 5 k-points): 5 s on 16 vCPUs (AMD EPYC).", "r²SCAN single point, 2 runs (10 atoms): 8 s (81 k-points) and 16 s (324 k-points) on 4 vCPUs (Intel Xeon).", "r²SCAN single point with band energies, 2 runs (10 atoms, 81 k-points): 9 s (bands at 20 k-points) and 29 s (bands at 155 k-points) on 4 vCPUs (Intel Xeon).", "r²SCAN+SOC single point with band energies (10 atoms, 81 k-points, with a search for the band edges over many further k-points): 14 s on 16 vCPUs (Intel Xeon).", "Together these used 9.2 vCPU-minutes.", "Of these, the runs added for a study of the band edges with spin–orbit coupling (methods run: r²SCAN, r²SCAN+SOC) used 7.9 vCPU-minutes.", "A calculation may also rest on runs that weren't added for it."]}}